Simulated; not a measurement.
{"formula": "ScP", "space_group": "Fm-3m", "property": "plasma frequency and Fermi velocity", "method": {"name": "r²SCAN", "program": "The DFT code and BoltzTraP2 26.3.1", "known_error": "In our tests on 28 metals, its plasma frequencies missed the measured ones by 13% in the median and were mostly too high, most of all in the magnets Fe and FeSn, at 1.7 and 2.6 times the measured."}, "notes": ["BoltzTraP2 interpolated the bands from 172 irreducible k-points. The sums over the Fermi surface are at 300 K, without spin–orbit coupling. The plasma frequency is Drude's, unscreened. All electrons are taken to have one mean free path λ, which isn't calculated. Correlations that make electrons heavier are left out."], "structure": {"cell": {"a": 5.318}, "sites": [["Sc", "4a", 0, 0, 0], ["P", "4b", 0.5, 0.5, 0.5]], "relaxed_in": "r²SCAN", "starting_structure": "a measured one from the Crystallography Open Database"}, "values": {"plasma_frequency_eV": 2.71, "rms_fermi_velocity_1e5_m_per_s": 7.21, "resistivity_times_mean_free_path_1e-16_ohm_m2": 48.9}, "ground_state": {"method": "r²SCAN", "program": "dft", "energy_above_hull_meV_per_atom": 0, "magnetic_order": "none"}, "run_times": {"this_property": ["r²SCAN single point with band energies, 3 runs (2 atoms, 11×11×11 k-mesh): from 1 s (bands at 72 k-points) to 1 s (bands at 320 k-points) on 4 vCPUs (AMD EPYC), summing to 3 s.", "BoltzTraP2, band interpolation and Boltzmann transport, 2 runs (2 atoms, 4 bands): 8 s (72 irreducible k-points) and 8 s (172 irreducible k-points) on 4 vCPUs (AMD EPYC).", "Together these used 76 vCPU-seconds."]}}